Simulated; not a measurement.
{"formula": "Ti2TcRu", "space_group": "Fm-3m", "property": "plasma frequency and Fermi velocity", "method": {"name": "r²SCAN", "program": "The DFT code and BoltzTraP2 26.3.1", "known_error": "In our tests on 28 metals, its plasma frequencies missed the measured ones by 13% in the median and were mostly too high, most of all in the magnets Fe and FeSn, at 1.7 and 2.6 times the measured."}, "notes": ["BoltzTraP2 interpolated the bands from 286 irreducible k-points. The sums over the Fermi surface are at 300 K, without spin–orbit coupling. The plasma frequency is Drude's, unscreened. All electrons are taken to have one mean free path λ, which isn't calculated. Correlations that make electrons heavier are left out."], "values": {"plasma_frequency_eV": 6.27, "rms_fermi_velocity_1e5_m_per_s": 5.8, "resistivity_times_mean_free_path_1e-16_ohm_m2": 8.33}, "structure": {"cell": {"a": 6.153}, "sites": [["Ti", "8c", 0.25, 0.25, 0.25], ["Tc", "4a", 0, 0, 0], ["Ru", "4b", 0.5, 0.5, 0.5]], "relaxed_in": "r²SCAN", "starting_structure": "a calculated one from the Materials Project"}, "ground_state": {"method": "r²SCAN", "program": "dft", "energy_above_hull_meV_per_atom": 0, "magnetic_order": "none"}, "notes_on_the_results": {"notes": ["On their own k-mesh, these sums have 0.65 states per eV and atom at the Fermi level."]}, "run_times": {"this_property": ["r²SCAN single point with band energies, 5 runs (4 atoms, 9×9×9 k-mesh): from 3 s (bands at 56 k-points) to 7 s (bands at 320 k-points) on 4 vCPUs (AMD EPYC), summing to 24 s.", "BoltzTraP2, band interpolation and Boltzmann transport, 3 runs (4 atoms, 3 bands): from 11 s (56 irreducible k-points) to 11 s (286 irreducible k-points) on 4 vCPUs (AMD EPYC), summing to 33 s.", "Together these used 3.8 vCPU-minutes."]}}